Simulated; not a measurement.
{"formula": "MgWO4", "space_group": "P2/c", "property": "relaxed structure and ground state", "method": {"name": "LAK", "program": "VASP 6.6.1", "in_general": "The crystal is relaxed with density functional theory in VASP, a plane-wave PAW code, using LAK, a meta-GGA functional, with spin. DFT starts from a learned potential's guess (PET-MAD or PET-OMat) where that lies near the starting structure, and from the starting structure too where the guess goes far. A few collinear magnetic orders are tried wherever a moment survives, and the relaxation keeps the starting symmetry unless such an order lowers it. All this is at 0 K, for perfectly ordered crystals, without zero-point energy, spin–orbit coupling, a Hubbard U or long-range dispersion forces. VASP gives the energies, forces and stresses, and our own optimiser moves the atoms and the cell, with the stress corrected for the finite cutoff."}, "values": {"volume_Å3_per_atom": 11.01, "density_g_per_cm3": 6.84, "formation_energy_eV_per_atom": -2.726, "band_gap_eV": 3.91, "least_direct_gap_eV": 3.97, "magnetic_order": "none"}, "structure": {"cell": {"a": 4.685, "b": 5.712, "c": 4.939, "beta": 90.44}, "sites": [["Mg", "2e", 0, 0.1713, 0.25], ["W", "2f", 0.5, 0.6848, 0.25], ["O", "4g", 0.2423, 0.1221, 0.5986], ["O", "4g", 0.2834, 0.3914, 0.0627]], "relaxed_in": "LAK", "starting_structure": "a measured one from the Crystallography Open Database", "before_relaxation": {"space_group": "P2/c", "cell": {"a": 4.695, "b": 5.683, "c": 4.937, "beta": 90.93}, "sites": [["Mg", "2e", 0, 0.175, 0.25], ["W", "2f", 0.5, 0.6818, 0.25], ["O", "4g", 0.245, 0.123, 0.599], ["O", "4g", 0.28, 0.394, 0.065]]}}, "measured": ["Measured at an unlisted temperature: a = 4.695 Å, b = 5.683 Å, c = 4.937 Å and β = 90.93° (Zeitschrift für Kristallographie 207, 193, 1993; COD 9013903). The relaxed volume is 0.3% larger. In the measured cell, the relaxed fractional coordinates put every atom within 0.03 Å of its measured place."], "notes_on_the_results": {"notes": ["Relaxed MgWO₄: space group P2/c, 12 atoms in the primitive cell, 11.01 Å³ per atom, 6.84 g/cm³", "Neighbours: Mg has 6 O (2 at 2.05, 2 at 2.07 and 2 at 2.16 Å) [MgO₆ octahedron, angles 78 to 105°]. W has 6 O (2 at 1.79, 2 at 1.90 and 2 at 2.16 Å) [WO₆ octahedron, uneven bonds, angles 74 to 104°]. O1 has 1 W at 1.79 Å and 2 Mg at 2.07 and 2.16 Å. O2 has 2 W at 1.90 and 2.16 Å and 1 Mg at 2.05 Å. The shortest Mg–Mg distance is 3.15 Å, W–W 3.25 Å and Mg–W 3.49 Å.", "Formation energy: −2.726 eV per atom, from hcp Mg (space group P6_3/mmc), bcc W (space group Im-3m) and O₂ molecules.", "Magnetism: no moments survive from a start with parallel spins.", "Band gap (LAK): 3.91 eV, indirect, from the zone-boundary point k = (0.5, 0, 0) to the zone-boundary point k = (0, 0.5, 0). The least direct gap is 3.97 eV, at the zone-boundary point k = (0, 0.5, 0). Here k is in the reciprocal axes of the conventional cell."]}, "run_times": {"this_calculation": ["VASP, LAK single point, 2 runs (12 atoms): 2.0 min (144 k-points) and 14 min (36 k-points, spin-polarised, light settings) on 4 vCPUs (AMD EPYC).", "The learned potential PET-OMat, finite-difference Hessian to precondition DFT's relaxation (12 atoms): 10 s on 4 vCPUs (AMD EPYC).", "VASP, LAK relaxation (12 atoms, 36 k-points, 4 steps): 2.3 min on 16 vCPUs (AMD EPYC).", "VASP, LAK single point with band energies (12 atoms, 72 k-points, bands at 176 k-points): 4.3 min on 16 vCPUs (AMD EPYC).", "Together these used 2.8 vCPU-hours."]}}